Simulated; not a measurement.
{"formula": "CaMg6VO8", "space_group": "P4/mmm", "property": "magnetic ordering temperature, exchange couplings and magnons", "method": {"name": "r²SCAN linear response, with a classical Monte Carlo", "program": "The DFT code and UppASD 6.0.2"}, "notes": ["The spins are turned slightly, with all the electrons free to relax, and the energy is mapped on E = −Σ J e·e over pairs of unit vectors, so a positive J favours parallel spins.", "The magnons are from linear spin-wave theory without anisotropy.", "The response leaves out the U with which the crystal was relaxed.", "The Curie–Weiss temperature is much rougher than an ordering temperature, and can have the wrong sign where couplings compete.", "A coupling's neighbours are the number of such pairs that an atom of its first site has, on average.", "With the same couplings, quantum spins S would have mean-field and Curie–Weiss temperatures (S + 1)/S times as large as these classical ones.", "The remaining notes are on the crystal's structure and ground state.", "In our tests on oxides, the gap in r²SCAN with a U missed measured ones by 0.5 eV on average, and was about as often too wide as too narrow.", "r²SCAN+U can choose the wrong magnetic order, or give one to a crystal that really has none."], "caution": "Some of these results are doubtful; see the notes after them.", "structure": {"cell": {"a": 4.327, "c": 8.589}, "sites": [["Ca", "1a", 0, 0, 0], ["Mg", "1b", 0, 0, 0.5], ["Mg", "1d", 0.5, 0.5, 0.5], ["Mg", "4i", 0, 0.5, 0.2574], ["V", "1c", 0.5, 0.5, 0], ["O", "2e", 0, 0.5, 0.5], ["O", "2f", 0, 0.5, 0], ["O", "2g", 0, 0, 0.2651], ["O", "2h", 0.5, 0.5, 0.2552]], "relaxed_in": "r²SCAN+U (U = 1 eV on V)", "starting_structure": "a calculated one from the Materials Project"}, "values": {"neel_temperature_K": 155, "mean_field_temperature_K": 369, "curie_weiss_temperature_K": -358, "model_keeps_the_order": true, "magnon_bandwidth_meV": 66, "fastest_magnon_speed_km_per_s": 31, "slowest_magnon_speed_km_per_s": 0.7, "mean_spins_with_what_they_induce_μB": {"V": 2.92}, "chief_couplings": [{"pair": "V–V", "distance_Å": 4.33, "neighbours": 4, "spins": "opposed", "J_meV": -23.5}, {"pair": "V–V", "distance_Å": 6.12, "neighbours": 4, "spins": "parallel", "J_meV": 0.19}, {"pair": "V–V", "distance_Å": 8.65, "neighbours": 4, "spins": "parallel", "J_meV": 0.2}]}, "ground_state": {"method": "r²SCAN+U", "program": "dft", "energy_above_hull_meV_per_atom": 77, "magnetic_order": "antiferromagnetic"}, "notes_on_the_results": {"notes": ["In this calculation it is an insulator.", "All of one atom's couplings add up to: V +95.5 meV. In such a sum each counts as positive where it favours this order. The model fades them out between 7 and 14 Å, and each sum is of the faded ones, though the chief couplings are given whole. In the model, parallel spins lie 94 meV per spin above this order, with the structure held.", "In the model this order is stable against every small turn, so no spiral, canting or other order lies lower.", "In one direction its order has next to no stiffness, since its layers or chains are hardly coupled or since couplings cancel, and a lone layer or chain of such spins never quite orders. So the Monte Carlo's figure is only an estimate: the temperature at which the order spreads across the finite sample that was simulated, or across one of its layers. Whether and where the real crystal orders would depend on its anisotropy and on quantum fluctuations, which are left out.", "The response is on a k-mesh of 64 points, with a smearing of 0.05 eV.", "The remaining notes are on the crystal's structure and ground state.", "Learned potentials relaxed some other structures of this formula and put them higher, and DFT didn't calculate them, so one may still be lower.", "The lowest calculated mixture of competing phases rests on the fitted energy of V, with which that metal's compounds are usually off by 0.1 eV for each of its atoms, and seldom by over 0.3. Alloys and other metal-rich compounds of V are left out in r²SCAN+U, and one of them might lower the mixture."]}, "run_times": {"this_property": ["r²SCAN single point (32 atoms, 64 k-points, spin-polarised, light settings): 10 s on 16 vCPUs (AMD EPYC).", "r²SCAN single point with exchange couplings (32 atoms, 64 k-points, spin-polarised): 4.5 min on 16 vCPUs (Intel Xeon).", "UppASD, classical Heisenberg Monte Carlo temperature scan with the model's ground state and spin waves (2 spins and 78 couplings per cell, supercells of some thousands of spins): 96 s on 2 vCPUs (AMD EPYC).", "Together these used 78 vCPU-minutes."]}}